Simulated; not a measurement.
{"formula": "ScZrSnC", "space_group": "P6_3mc", "property": "Mössbauer parameters", "of": {"nucleus": "119Sn"}, "method": {"name": "r²SCAN", "program": "dft", "known_error": "In our tests its isomer shifts missed 27 measured ones by 0.12 mm/s on average, and its splittings were typically a quarter off, and too large for tin(II)."}, "notes": ["The parameters are for atoms at rest. Velocities are for the γ ray of 23.87 keV. The splitting has the sign of eQVzz, for the excited level's tabulated quadrupole moment Q of −132 mb (Stone, IAEA, INDC(NDS)-0833, 2021).", "The isomer shift is against CaSnO₃ or SnO₂, from the density at the nucleus by a straight line that is fitted to the measured shifts of 27 sites. How well it ranks similar crystals hasn't been tested.", "Spin–orbit coupling is left out, which can move the gradients at and beside Sn. In our tests it moved some heavy elements' by next to nothing, and Bi's in Bi₂Se₃ by over half.", "The remaining notes are on the crystal's structure and ground state.", "r²SCAN puts grey tin, the reference for Sn, about 0.1 eV per atom too far below white tin, the metal (against the real difference in Mehl et al., arXiv:2010.07168). So a metal's formation energy can be about 0.1 eV too high for each Sn atom, as our fit to measured intermetallics also finds, with a wide scatter. That changes its energy above the hull only where elemental Sn is a competing phase."], "structure": {"cell": {"a": 3.375, "c": 14.7}, "sites": [["Sc", "2b", "1/3", "2/3", 0], ["Zr", "2b", "1/3", "2/3", 0.333], ["Sn", "2b", "1/3", "2/3", 0.6677], ["C", "2a", 0, 0, 0.4158]], "relaxed_in": "r²SCAN", "starting_structure": "a calculated one from the Open Quantum Materials Database"}, "values": {"sites": {"Sn": {"isomer_shift_mm_per_s": 2.16, "quadrupole_splitting_mm_per_s": 2.89, "Vzz_1e21_V_per_m2": -34.9, "asymmetry": 0, "Vzz_axis": "along c"}}}, "ground_state": {"method": "r²SCAN", "program": "dft", "energy_above_hull_meV_per_atom": 7, "magnetic_order": "none"}, "notes_on_the_results": {"notes": ["By Löwdin's projections, Sn's valence shell holds 1.50 s and 2.92 p electrons, of which the p orbital along the axis of Vzz holds 1.29 electrons, and the two across it 0.82 each on average. These counts move charge from anions to cations, so they compare only between sites with like neighbours, and to about 0.03 electron. In our tests such counts followed large changes of a gradient, but not always those of about 10%. In a few test crystals an s electron was worth about +3.6 mm/s of shift, and a p electron −0.4."]}, "run_times": {"this_property": ["r²SCAN single point with electric field gradients (8 atoms, 3,456 k-points): 17 s on 16 vCPUs (AMD EPYC).", "r²SCAN single point with electric field gradients (8 atoms, 1,805 k-points): 26 s on 4 vCPUs (AMD EPYC).", "r²SCAN single point (8 atoms, 900 k-points): 28 s on 4 vCPUs (AMD EPYC).", "Together these used 8.1 vCPU-minutes."]}}